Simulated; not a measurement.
{"formula": "Ca5CuAu2", "space_group": "Pbam", "property": "Mössbauer parameters", "of": {"nucleus": "197Au"}, "method": {"name": "r²SCAN", "program": "dft", "known_error": "Those of linear gold(I) were 11 to 38% too small, and those of square-planar gold(III) up to 1.9 mm/s off, most of all where the measured one is near zero."}, "notes": ["Spin–orbit coupling is left out, which can move the gradients at and beside Au. In our tests it moved some heavy elements' by next to nothing, and Bi's in Bi₂Se₃ by over half.", "The line was fitted to shifts from −1.47 to +2.45 mm/s, so one outside that range may be further off."], "structure": {"cell": {"a": 7.982, "b": 12.815, "c": 4.372}, "sites": [["Ca", "2a", 0, 0, 0], ["Ca", "4g", 0.1669, 0.2989, 0], ["Ca", "4h", 0.1746, 0.5943, 0.5], ["Cu", "2c", 0, 0.5, 0], ["Au", "4h", 0.0403, 0.8273, 0.5]], "relaxed_in": "r²SCAN", "starting_structure": "a calculated one from the Alexandria database"}, "values": {"sites": {"Au": {"isomer_shift_mm_per_s": null, "quadrupole_splitting_mm_per_s": 0.41, "Vzz_1e21_V_per_m2": 3.6, "asymmetry": 0.64, "Vzz_axis": "towards a neighbouring Ca"}}}, "ground_state": {"method": "r²SCAN", "program": "dft", "energy_above_hull_meV_per_atom": 66, "magnetic_order": "none"}, "notes_on_the_results": {"notes": ["The parameters are for atoms at rest. Velocities are for the γ ray of 77.3 keV. The splitting has the sign of eQVzz, for the ground level's tabulated quadrupole moment Q of +547 mb (Stone, IAEA, INDC(NDS)-0833, 2021).", "At Au the isomer shift comes out as +7.02 mm/s.", "At Au, a coarser mesh of k-points changes the quadrupole splitting by 0.04 mm/s.", "By Löwdin's projections in the DFT code, Au's d orbitals hold 9.71 electrons, and dxy + dx²−y² − (dxz + dyz)/2 − dz² is 0.00, with z along the axis of Vzz. These counts move charge from anions to cations, so they compare only between sites with like neighbours, and to about 0.03 electron. A positive imbalance makes Vzz more positive, but uneven p orbitals, which aren't counted, often outweigh it.", "The isomer shift is against a source in Pt, from the density at the nucleus by a straight line that is fitted to the measured shifts of 12 sites. It misses those by nearly a fifth of their range, so the shift isn't given as a value."]}, "run_times": {"this_property": ["r²SCAN single point with electric field gradients (16 atoms, 440 k-points): 77 s on 4 vCPUs (Intel Xeon).", "r²SCAN single point with electric field gradients on a coarser k-mesh as a check (16 atoms, 210 k-points): 82 s on 4 vCPUs (Intel Xeon).", "r²SCAN single point (16 atoms, 210 k-points): 23 s on 16 vCPUs (AMD EPYC).", "Together these used 17 vCPU-minutes."]}}